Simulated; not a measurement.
{"formula": "TiV2Al3", "space_group": "Cmmm", "property": "relaxed structure and formation energy", "method": {"name": "r²SCAN", "program": "dft", "known_error": "On magnetic metals in our tests, it missed measured formation enthalpies by 0.08 eV per atom and volumes by 2% on average. Its competing phases and elements may have used any of our builds. Put on one zero, their energies agreed within 0.13 meV per atom in nine of ten, but about one magnetic run in fifty ended in another state."}, "notes": ["A learned potential took the relaxation's first steps, and DFT finished it. No distortion of lower symmetry was looked for, except any that an order of spins or orbitals brings, so the crystal may be unstable against one.", "In our tests the cohesive energies of 22 transition metals missed by 0.4 eV per atom on average, and a compound carries its elements' errors in proportion.", "The states at the Fermi level are averaged over about 0.1 eV.", "A label such as Al1 counts that element's sites, in the structure's order.", "The formation energy is relative to ω-Ti (lower in r²SCAN than its usual form), bcc V and fcc Al.", "Our list of phases has no other structure of this formula, so none was compared.", "r²SCAN's large moments on V made several metals' volumes over 5% too large in our tests."], "caution": "Some of these results are doubtful; see the notes after them.", "values": {"formation_energy_eV_per_atom": -0.367, "energy_above_hull_meV_per_atom": 20, "cohesive_energy_eV_per_atom": 4.5, "band_gap_eV": 0.0, "states_at_fermi_level_per_eV_per_atom": 0.48, "unenhanced_sommerfeld_coefficient_mJ_per_K2_per_mol_of_atoms": 1.13, "density_g_per_cm3": 4.2, "volume_Å3_per_atom": 15.18, "magnetic_order": "antiferromagnetic", "kind_of_order_is_decided_in_this_method": true, "net_moment_μB_per_formula_unit": 0.0, "dimensions_of_bonding": 3, "is_polar": false, "nearest_neighbours_Å": {"V–V": 2.65, "V–Al": 2.71, "Al–Al": 2.77, "Ti–Al": 2.77}, "neighbours": {"Ti": "8 Al (4 at 2.77 and 4 at 2.80 Å) and 4 V at 2.83 Å [cuboctahedron]", "V": "2 V at 2.65 Å, 8 Al (2 at 2.71, 4 at 2.80 and 2 at 2.83 Å) and 2 Ti at 2.83 Å [cuboctahedron]", "Al1": "4 Al at 2.77 Å, 4 Ti at 2.80 Å and 4 V at 2.83 Å [cuboctahedron]", "Al2": "6 V (2 at 2.71 and 4 at 2.80 Å), 4 Al at 2.77 Å and 2 Ti at 2.77 Å [cuboctahedron]"}, "shortest_distances_of_other_pairs_Å": {"Ti–Ti": 3.95}, "lowest_mixture_of_other_formulas": [{"formula": "TiAl2", "space_group": "I4_1/amd", "share_of_atoms": 0.5, "formation_energy_eV_per_atom": -0.471, "structure_is_from": "the Materials Project"}, {"formula": "V3Al", "space_group": "Fm-3m", "share_of_atoms": 0.333, "formation_energy_eV_per_atom": -0.278, "structure_is_from": "our own calculations"}, {"formula": "VAl", "space_group": "P2_1/m", "share_of_atoms": 0.167, "formation_energy_eV_per_atom": -0.351, "structure_is_from": "OQMD"}], "energy_above_that_mixture_meV_per_atom": 20}, "structure": {"cell": {"a": 3.949, "b": 11.65, "c": 3.961}, "sites": [["Ti", "2a", 0, 0, 0], ["V", "4i", 0, 0.3261, 0], ["Al", "2c", 0.5, 0, 0.5], ["Al", "4j", 0, 0.1668, 0.5]], "relaxed_in": "r²SCAN", "before_relaxation": {"source": "a calculated one from the Alexandria database", "space_group": "Cmmm", "cell": {"a": 3.835, "b": 11.447, "c": 4.074}, "sites": [["Ti", "2a", 0, 0, 0], ["V", "4i", 0, 0.3264, 0], ["Al", "2c", 0.5, 0, 0.5], ["Al", "4j", 0, 0.1682, 0.5]]}}, "notes_on_the_results": {"notes": ["The hull is built from a list of measured and predicted phases of these elements, in the same method. Most of those were relaxed by a learned potential and then loosely by DFT, which in a few left the potential's cell as it was. Where a further search of such a phase's structure and magnetic order ended lower and lowers the hull, that result counts.", "The relaxed crystal is itself among the listed phases, one from Alexandria.", "Only some starts reach its moments, and DFT often gives such a metal moments that the real one lacks, so this one's may not be real."]}, "run_times": {"relaxation_and_ground_state": ["The learned potential PET-OMat, first guess at the structure, which DFT may not use (6 atoms): 8 s on 4 vCPUs (AMD EPYC).", "r²SCAN single point, 25 runs: from 7 s (6 atoms, 420 k-points, light settings) to 24 s (12 atoms, 240 k-points, spin-polarised, light settings) on 4 vCPUs (AMD EPYC), summing to 5.8 min.", "r²SCAN single point, 7 runs (12 atoms, spin-polarised): from 6 s (320 k-points, light settings) to 12 s (270 k-points, light settings) on 16 vCPUs (AMD EPYC), summing to 68 s.", "r²SCAN relaxation, 5 runs (spin-polarised): from 8 s (6 atoms, 480 k-points, 4 steps) to 15 s (12 atoms, 288 k-points, 6 steps) on 16 vCPUs (AMD EPYC), summing to 61 s.", "r²SCAN single point with band energies (12 atoms, 540 k-points, bands at 192 k-points, spin-polarised): 18 s on 16 vCPUs (AMD EPYC).", "Together these used 63 vCPU-minutes."]}}